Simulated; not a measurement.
{"fragment": "H", "formula": "H", "covered_by": "Cl*, 6 in the cell, or 5.3 a nm²", "face": "Mo(110)", "about": "Part of a network of reactions for the thermal atomic layer deposition of Mo on itself. The slab was cut from the crystal at rev-vdW-DF2's lattice (a = 3.149 Å), and is 6.7 Å thick, with its lowest 50% of atoms held. In rev-vdW-DF2's tests of this slab with Cl, CO and an adatom, a finer k-mesh than the energies' moved an energy of adsorption by up to 0.03 eV (1.5%), a wider cell (where the site was the same) by 0.02 eV (0.8%), and more held layers by 0.02 eV (0.9%), where the percentages are of those energies' mean size. ", "method": "Plane-wave PAW DFT in our DFT code. rev-vdW-DF2 made the structures and vibrations, from starts that learned potentials proposed, and r²SCAN+rVV10, optB88-vdW and RPBE are single points on those structures. optB88-vdW is close kin to rev-vdW-DF2, so their agreement shows little. RPBE has no dispersion, so it binds large fragments too weakly, to the slab and to each other. A star marks what is adsorbed. Energies are electronic, with no zero-point energy unless they say so. PET-MAD ran with D3 dispersion. The slab is Mo64, with its lowest 32 atoms held, in a cell of 1.12 nm² by 22.5 Å, with a dipole correction. Its k-mesh is 2×2 shifted for structures and 3×3 for energies, which are extrapolated from a Gaussian smearing of 0.2 eV. Each energy had a search for lower electronic states. rev-vdW-DF2's also tested for a magnet, and the other methods have spin only where it found one. In a bond or a structure the slab's atoms are marked (s) and the layer's (l), and z is from the slab's highest atom under the layer alone. Atoms count as bonded within 1.22 times the sum of their covalent radii plus 0.1 Å, and hollows of different stacking aren't told apart. Wavenumbers are with the slab held still, so by the reduced mass the stretch of a bond to one of its atoms is too low, by up to about half where that atom is much the lighter. The layer is held still too, so the stretch of a heavy atom's bond to one of its light atoms can be several times too low. The layer's copies are spectators, and whatever the equation names is added to them. Every structure has that same count, which stay whole on the slab but are arranged anew, and its energy is taken against the layer alone, as its own search arranged it, which needn't be the lowest way. What is added can squeeze the spectators into the rest of a small cell, which can cost more than on a wide face at this coverage. Only a metal atom that is added, bare or in a complex, may bond to spectators, and not if one of its ligands is their like. Any other bond to one counts as another species, and so as another step. Whether such a layer would form, or last at a process's temperature, isn't tested here.", "the_layer_alone_in_rev-vdW-DF2": {"copies_by_their_bonds": {"Cl to 3 Mo": 6}}, "known_errors": ["Against 9 binding energies of H, O and small molecules on Ru, Rh and Ir, derived from measurements, the mean absolute error was 0.33 eV (29% of the mean size) in rev-vdW-DF2, 0.49 (43%) in r²SCAN+rVV10, 0.33 (29%) in optB88-vdW and 0.29 (25%) in RPBE. In rev-vdW-DF2, all of them were too strong. RPBE's error is mostly that of NH₃ and two alkanes, which it binds too weakly or not at all. In rev-vdW-DF2, 7 differences between them of over 0.2 eV (0.61 on average) were 25% off, and 100% had the right sign. So rev-vdW-DF2 missed our pass mark (0.2 eV and 25%, with differences under 50% off and 85% right in sign). Trends between faces are barely tested. No measured case had a halogen, a precursor or a large ligand, or was on Mo or a compound.", "That check is of clean faces. Among spectators only two values were checked, water's binding among O on Ru and CO's barrier to burning among O on Rh (with 0.44 of a layer, against the measured 0.5), and the mean absolute error was 0.18 eV (20% of the mean size) in rev-vdW-DF2, 0.33 (37%) in r²SCAN+rVV10, 0.18 (21%) in optB88-vdW and 0.27 (30%) in RPBE. These are too few for a pass.", "A lower arrangement may exist. A fragment that is no step's reactant has seldom had such a start.", "Of 161 random states and tops on covered faces, a search twice as long from another seed found one lower by over 0.1 eV for 29 (18%), by 1.12 eV at most, and only a higher one for 25. It found one for 1 of the 2 that had none.", "In 14 random cases with no spin in the narrower cells, VASP's r²SCAN+rVV10 gave the saddles' heights over their two ends within 0.008 eV of this program's on average (1.0% of their mean size), and 0.04 eV at worst."], "search": "The learned potential PET-MAD relaxed 56 starts, and then 32 changes to the lowest. Another learned potential relaxed the lowest again. DFT relaxed 3 of the proposed structures.", "reaction": "0.5 H2(g) → H*", "its_energy_eV": {"covered": {"rev-vdW-DF2": -0.58, "r²SCAN+rVV10": -0.68, "optB88-vdW": -0.53, "RPBE": -0.43, "range": "0.25 eV, 45% of their mean size (0.15 eV without RPBE)", "signs": "agree"}, "clean": {"rev-vdW-DF2": -0.7, "r²SCAN+rVV10": -0.81, "optB88-vdW": -0.67, "RPBE": -0.58}}, "rise_from_the_clean_face_eV": {"rev-vdW-DF2": 0.13, "r²SCAN+rVV10": 0.14, "optB88-vdW": 0.14, "RPBE": 0.15, "range": "0.02 eV, 14% of their mean size (0.01 eV without RPBE)", "signs": "agree"}, "in_rev-vdW-DF2": {"bonded": "H to 3 Mo", "bonded_on_the_clean_face": "H to 3 Mo", "bonds_to_the_slab_Å": {"H1–Mo(s)": [1.89, 2.01, 2.03]}, "bader_charge_e": -0.42, "work_function_eV": {"the_layer_alone": 4.61, "with_it": 4.63}, "wavenumbers_cm-1": "776 895 1278", "to_the_nearest_spectators_Å": ["H1–Cl(l) 2.89", "H1–Cl(l) 3.00", "H1–Cl(l) 3.43"], "structure_Å": "H1 0.00 0.00 0.97; Mo(s) 1.28 -0.90 -0.09; Mo(s) 0.47 1.66 -0.05; Mo(s) -1.48 -0.85 -0.12; Cl(l) -0.85 2.62 1.84; Cl(l) 1.03 -2.68 1.85; Cl(l) -2.88 -1.64 1.87"}, "run_times": ["a search for a fragment's layers with the learned potential PET-MAD (80 atoms): 1,005 s on 16 vCPUs (AMD EPYC).", "anneals by molecular dynamics, and relaxations with a learned potential, and not DFT (70 atoms): 75 s on one shared H100.", "relaxations with a learned potential, and not DFT, 2 runs (70 to 71 atoms): 1 s each on one shared H100.", "rev-vdW-DF2 relaxation of a slab in our DFT code, 7 runs (70 to 71 atoms): 36 to 66 s each on 16 vCPUs (AMD EPYC).", "rev-vdW-DF2 single point on a slab in our DFT code, with a search for lower electronic states, 3 runs (70 to 71 atoms): 20 to 239 s each on 16 vCPUs (AMD EPYC).", "a search for a fragment's poses with the learned potential PET-MAD (65 atoms): 28 s on 16 vCPUs (AMD EPYC).", "a search for a fragment's poses among spectators with the learned potential PET-MAD (71 atoms): 67 s on 16 vCPUs (AMD EPYC).", "r²SCAN+rVV10 single point on a slab in our DFT code, with a search for lower electronic states, 2 runs (70 to 71 atoms): 107 to 117 s each on 16 vCPUs (AMD EPYC).", "optB88-vdW single point on a slab in our DFT code, with a search for lower electronic states, 2 runs (70 to 71 atoms): 35 to 40 s each on 16 vCPUs (AMD EPYC).", "RPBE single point on a slab in our DFT code, with a search for lower electronic states, 2 runs (70 to 71 atoms): 29 to 41 s each on 16 vCPUs (AMD EPYC).", "rev-vdW-DF2 force constants of an adsorbate by finite differences in our DFT code (71 atoms): 72 s on 16 vCPUs (AMD EPYC)."]}